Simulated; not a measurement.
{"material": "amorphous As₄₁Se₅₉", "family": "selector and phase-change alloys", "design": {"base": "As", "second": "Se", "second_percent": 59, "third": null, "third_percent": 0, "fourth": null, "fourth_percent": 0}, "nominal_atomic_percent": {"As": 41.0, "Se": 59.0}, "method": "A learned potential (a NEP) cooled 6 melts of about 100 atoms (starting temperature 1200 K) at 0.7 K/ps, under 0.3 GPa, and another, PET-MAD, annealed them. r²SCAN+rVV10 then relaxed each glass's atoms and volume at 0 K. The melts were cooled under a load, which was chosen to bring six trial glasses near their measured densities. So fast a quench leaves more disorder than a real glass has, and the composition may really crystallise or unmix. VASP then calculated the cells in r²SCAN+rVV10 at one k-point, without spin. A cell counts as relaxed if no force is over 0.15 eV/Å. A learned potential proposes how the ions follow a strain or a field, and directions in which it slides are pinned. That can leave one cell's modulus a fifth too high. The moduli are Voigt's averages, an upper bound. Neighbours are counted within 0.4 Å of the sum of their covalent radii but not across four-membered rings, and their means are over the atoms. The mean bond length averages each kind of bond's median. The formation energy is from the elements' crystals and molecules, whose runs had their own cutoff and k-meshes, with no correction. The electrons' responses are plain r²SCAN's. The spectrum is of independent electrons on a finer mesh, with the empty bands raised by HSE06's shift. Tauc's line is fitted where α is 100,000 to 400,000 per cm. The index is at 1550 nm, from that spectrum alone. The index leaves out the defects' absorption, below the Tauc gap or under 0.25 eV in r²SCAN. A nearly gapless cell's index can be a fifth from the others'.", "check_against_measurements": {"summary": "Against measurements on chalcogenide films and glasses, this method's mean error, and its root-mean-square error in a change, were: density 3% low and 4% (32 cases, and 1 with no value); Young's modulus 14% low and 20% (32 cases); index 7% high and 11% (18 cases); dielectric constant κ 4% high and 24% (8 cases, and 2 with no value); Tauc gap 22% low and 29% (27 cases). Over amorphous materials of all sorts, they were 1% high and 2% for 50 bond lengths, and 1% high and 13% for 53 coordination numbers. Between like materials the Tauc gap did no better than predicting no change. There were too few cases to judge dielectric constant κ. No formation energy or thermal conductivity was compared.", "properties": {"density": {"bar": "met", "least_change_taken_as_resolved": "10%"}, "Young's modulus": {"bar": "missed, with an error in a change of 20%, against a bar of 13% and 44% for predicting no change", "least_change_taken_as_resolved": "22%"}, "refractive index": {"bar": "missed, with an error in a change of 11%, against a bar of 3.5% and 22% for predicting no change", "least_change_taken_as_resolved": "13%"}, "mean bond length": {"bar": "missed, with an error in a change of 2.7% among films, against a bar of 2% and 22% for predicting no change", "least_change_taken_as_resolved": "4%"}, "mean coordination number": {"bar": "missed, with an error in a change of 13% (15% among films), against a bar of 10% and 69% for predicting no change", "least_change_taken_as_resolved": "17%"}}, "failed": {"Tauc gap, between like materials": "an error in a change of 29%, against a bar of 9% and 24% for predicting no change"}}, "remarks": ["Tauc's line is fitted to the cells' mean r²SCAN spectrum of independent electrons, raised by that much, where α is 100,000 to 400,000 cm⁻¹."], "density_g_per_cm3": {"mean": 4.465, "standard_error": 0.023, "cells": 6}, "youngs_modulus_gpa": {"mean": 15.428, "standard_error": 1.09, "cells": 5}, "refractive_index": {"mean": 2.903, "standard_error": 0.029, "cells": 4}, "static_dielectric_constant": {"mean": 11.867, "standard_error": 0.68, "cells": 4}, "tauc_gap_ev": {"mean": 1.538, "standard_error": 0.043, "cells": 4}, "mean_coordination": {"mean": 2.417, "standard_error": 0.004, "cells": 6}, "mean_bond_length_angstrom": {"mean": 2.428, "standard_error": 0.001, "cells": 6}, "formation_energy_ev_per_atom": {"mean": -0.039, "standard_error": 0.003, "cells": 6}, "reuss_lower_bound_on_youngs_modulus_gpa": 13.939, "neighbours": {"As": {"As": {"number": 0.26, "median_distance_angstrom": 2.529}, "Se": {"number": 2.748, "median_distance_angstrom": 2.426}}, "Se": {"As": {"number": 1.91, "median_distance_angstrom": 2.426}, "Se": {"number": 0.096, "median_distance_angstrom": 2.356}}}, "spectrum": {"note": "Near and below the gap it includes the defect states that so fast a quench leaves.", "photon_energy_ev": [0.5, 1.0, 1.5, 2.0, 2.5, 3.0, 3.5, 4.0, 4.5], "epsilon_2": [0.0, 0.003, 0.258, 1.864, 5.268, 8.084, 9.751, 10.24, 10.309]}, "notes_on_the_results": {"remarks": ["Cell 1 gave no elastic constants. They came out unstable, which this method's noise can cause.", "HSE06's highest filled and lowest empty levels at Γ, which may be a defect's, lie 1.72, 1.64, 1.32, 1.76 eV apart in the cells. It puts the six levels on each side of the gap 0.49 eV further apart, on average, than r²SCAN does.", "The cells' own indices are 2.863, 2.950, 2.956, 2.843, and those cells' mean density is 4.471 g/cm³."]}, "run_times": ["melt and quench on a learned NEP in LAMMPS, and an anneal on PET-MAD-S 1.6, 6 runs (98 to 102 atoms): 763 to 797 s each on 4 vCPUs (Intel Xeon).", "r²SCAN+rVV10 relaxation in VASP, 6 runs (98 to 102 atoms): 481 to 1,914 s each on 16 vCPUs (AMD EPYC, Intel Xeon).", "r²SCAN response to a field in VASP, 4 runs (98 to 102 atoms): 1,562 to 3,164 s each on 16 vCPUs (AMD EPYC, Intel Xeon).", "r²SCAN+rVV10 force constants in VASP, 4 runs (98 to 102 atoms): 420 to 850 s each on 16 vCPUs (AMD EPYC, Intel Xeon).", "r²SCAN+rVV10 elastic constants in VASP, with no result: 609 s on 16 vCPUs (Intel Xeon).", "HSE06 levels in VASP, 4 runs (98 to 102 atoms): 153 to 207 s each on 16 vCPUs (AMD EPYC, Intel Xeon).", "r²SCAN optical spectrum in VASP, 4 runs (98 to 102 atoms): 365 to 640 s each on 16 vCPUs (AMD EPYC, Intel Xeon).", "r²SCAN+rVV10 elastic constants in VASP, 5 runs (98 to 102 atoms): 801 to 1,197 s each on 16 vCPUs (AMD EPYC, Intel Xeon)."]}